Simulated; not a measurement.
{"material": "Nb₂Se₃ on 3C-SiC(001)", "family": "contacts to silicon carbide", "design": {"semiconductor": "3C-SiC", "face": "(001)", "contact": "Nb2Se3"}, "name": "Nb₂Se₃ on 3C-SiC(001)", "semiconductor": "3C-SiC", "semiconductor_face": "(001)", "contact": "Nb2Se3", "contact_structure": "relaxed from COD 2107255", "contact_space_group": "P2_1/m", "spin": "none, so any magnetic order is left out", "terminating_element": null, "segregated_element": null, "method": "Periodic cells of alternating semiconductor and contact, each with two interfaces and its own orientation of the contact, which takes the strain. The learned potential PET-MAD chose each cell's endings and arrangement. Our DFT code then relaxed all but the semiconductor's middle in r²SCAN (PAW, 480 eV). A barrier joins r²SCAN's Fermi level to the bulk's HSE06 band edges through the electrostatic potential in that middle, with spin–orbit coupling in the valence edge. It and the interface energy are means of the cell's two interfaces. The interface energy is against the bulk semiconductor and the strained contact, whose strain energy is the learned potential's, at the chemical potentials given, which are in the middle of any range that is left free, and against the pure element for any added atoms. That with no reservoir has each cell at the potentials that favour it least, of those that the two crystals allow. A relaxation has settled once its forces are under 0.12 eV/Å and the next step promises under 0.03 eV, or once they are under 0.35 eV/Å and two steps have gained under 0.03 eV.", "check_against_measurements": {"summary": "This method failed its comparison with measurements on such contacts. Against 8 published barriers of cleanly laid or reacted contacts on bare 6H-SiC, it was 0.39 eV off (root mean square), and 0.18 eV too high on average. Seven more, on oxygen-covered 3C-SiC, were 0.71 eV too low. Over all 15, the difference between two contacts was 0.51 eV off, which is worse than the 0.41 eV of predicting none, and had the right sign in only 12 of 23 pairs that differ by 0.2 eV or more. Most compounds, and interface energies, are unchecked. The calculated gaps are 0.11 to 0.14 eV under the measured ones in Hara's thesis (Kyoto University). So these values are this method's, and aren't known to be a real contact's.", "properties": {}}, "notes": ["with one cell, the barrier is that of the arrangement found, and another search could give a different one", "every interface is clean and at 0 K; the search lets the outer 3 to 4 Å of each crystal mix, which for a reactive metal can take up most or all of the contact, as that may be only 11 Å thick", "the search is short and can miss the lowest arrangement, and the barriers have no image lowering or band bending", "the k-mesh is shifted to leave out the zone's centre, so states at a band's very edge aren't sampled; a negative barrier means that the Fermi level lies in the band, and its size is rough", "VASP supplied the band edges' small steps from the k-mesh to the true extrema, and the spin–orbit shift"], "caution": "Some of these results are doubtful; see the notes after them.", "electron_barrier_eV": 0.14, "hole_barrier_eV": 2.09, "hse06_band_gap_eV": 2.22, "interface_energy_J_per_m2": 3.2, "interface_energy_with_no_reservoir_J_per_m2": 4.2, "values_are": "means over the cells", "cells_without_a_result": 0, "barrier_standard_error_eV": 0.62, "barrier_standard_error_is": "from the difference between a cell's two interfaces", "chemical_potentials_against_the_elements_eV": {"Si": -0.36, "C": -0.36, "Nb": -1.25, "Se": -0.83}, "cells": [{"contact_face": "(001)", "contact_strains_percent": [4.3, -0.8], "area_angstrom2": 47.4, "formula": "C50Nb16Se29Si55", "electron_barrier_eV": 0.14, "hole_barrier_eV": 2.09, "interface_energy_J_per_m2": 3.2, "rough_electron_barriers_at_the_semiconductors_upper_and_lower_faces_from_the_field_in_its_middle_eV": [0.75, -0.48], "k_mesh": [4, 4, 1], "largest_force_eV_per_angstrom": 0.138, "relaxation_settled": true, "thickest_mixed_layer_angstrom": 0.0, "contact_atoms": 45, "contact_atoms_over_3.6_angstrom_from_the_semiconductors": 37, "structure_from_the_learned_potential": {"lattice_angstrom": [[3.079, 6.157, 0.0], [-6.157, 3.079, 0.0], [-2.18, 0.485, 44.264]], "species": ["Se", "Se", "Se", "Se", "Se", "Se", "Nb", "Nb", "Se", "Se", "Se", "Se", "Si", "Si", "Si", "Si", "Si", "C", "C", "C", "C", "C", "Si", "Si", "Si", "Si", "Si", "C", "C", "C", "C", "C", "Si", "Si", "Si", "Si", "Si", "C", "C", "C", "C", "C", "Si", "Si", "Si", "Si", "Si", "C", "C", "C", "C", "C", "Si", "Si", "Si", "Si", "Si", "C", "C", "C", "C", "C", "Si", "Si", "Si", "Si", "Si", "C", "C", "C", "C", "C", "Si", "Si", "Si", "Si", "Si", "C", "C", "C", "C", "C", "Si", "Si", "Si", "Si", "Si", "C", "C", "C", "C", "C", "Si", "Si", "Si", "Si", "Si", "C", "C", "C", "C", "C", "Si", "Si", "Si", "Si", "Si", "C", "C", "C", "C", "C", "Si", "Si", "Si", "Si", "Si", "Se", "Se", "Nb", "Nb", "Se", "Se", "Nb", "Nb", "Nb", "Nb", "Se", "Se", "Se", "Se", "Se", "Se", "Se", "Nb", "Nb", "Se", "Se", "Se", "Se", "Nb", "Nb", "Se", "Se", "Se", "Se", "Nb", "Nb", "Nb", "Nb"], "cartesian_positions_angstrom": [[2.012, 4.169, -19.213], [0.41, 6.175, -18.993], [-1.703, 2.666, -16.223], [-4.906, 4.28, -16.103], [-1.988, 6.161, -14.952], [1.325, 5.1, -14.76], [0.234, 7.435, -14.49], [-2.25, 8.701, -14.214], [-3.189, 3.273, -13.066], [0.001, 1.544, -11.95], [-0.222, 4.928, -11.889], [-2.874, 7.316, -11.862], [1.506, 4.642, -10.381], [-4.333, 4.61, -10.345], [-1.812, 1.536, -10.341], [-1.178, 7.67, -10.278], [-1.882, 4.667, -10.276], [1.524, 3.099, -9.313], [-1.556, 3.085, -9.287], [1.546, 6.15, -9.287], [-4.597, 3.08, -9.279], [-1.543, 6.171, -9.198], [-0.009, 3.078, -8.204], [-6.147, 3.087, -8.2], [-3.094, 6.203, -8.149], [0.004, 6.128, -8.139], [-3.077, 3.083, -8.135], [0.0, 1.544, -7.115], [-3.087, 4.639, -7.088], [0.003, 4.596, -7.084], [-3.087, 7.728, -7.082], [0.008, 7.689, -7.079], [-4.624, 4.624, -5.992], [-1.531, 1.537, -5.987], [-1.542, 4.62, -5.988], [-1.541, 7.702, -5.984], [1.537, 4.62, -5.98], [-4.618, 3.085, -4.908], [1.539, 3.079, -4.905], [1.539, 6.159, -4.903], [-1.54, 3.08, -4.91], [-1.539, 6.159, -4.908], [0.0, 6.157, -3.81], [-3.079, 3.079, -3.81], [-3.079, 6.157, -3.81], [0.0, 0.0, -3.81], [0.0, 3.079, -3.81], [-3.079, 1.539, -2.721], [-3.079, 4.618, -2.721], [-3.079, 7.696, -2.721], [0.0, 1.539, -2.721], [0.0, 4.618, -2.721], [1.539, 4.618, -1.633], [-1.539, 1.539, -1.633], [-1.539, 4.618, -1.633], [-1.539, 7.696, -1.633], [-4.618, 4.618, -1.633], [1.539, 6.157, -0.544], [-1.539, 3.079, -0.544], [-1.539, 6.157, -0.544], [-4.618, 3.079, -0.544], [1.539, 3.079, -0.544], [-3.079, 6.157, 0.544], [0.0, 0.0, 0.544], [0.0, 3.079, 0.544], [0.0, 6.157, 0.544], [-3.079, 3.079, 0.544], [-3.079, 7.696, 1.633], [0.0, 1.539, 1.633], [0.0, 4.618, 1.633], [-3.079, 1.539, 1.633], [-3.079, 4.618, 1.633], [-1.539, 4.618, 2.721], [-1.539, 7.696, 2.721], [-4.618, 4.618, 2.721], [1.539, 4.618, 2.721], [-1.539, 1.539, 2.721], [-1.539, 6.157, 3.81], [-4.618, 3.079, 3.81], [1.539, 3.079, 3.81], [1.539, 6.157, 3.81], [-1.539, 3.079, 3.81], [-0.0, 3.076, 4.898], [0.001, 6.157, 4.898], [-3.079, 3.079, 4.899], [-3.078, 6.156, 4.9], [0.001, -0.004, 4.901], [-3.076, 4.617, 5.99], [-0.005, 7.696, 5.99], [-0.005, 1.536, 5.989], [0.007, 4.617, 5.986], [-3.077, 7.692, 5.995], [-4.62, 4.62, 7.072], [-1.547, 1.537, 7.078], [-1.529, 4.619, 7.075], [1.541, 4.614, 7.084], [-1.539, 7.689, 7.089], [-1.519, 3.082, 8.159], [-4.635, 3.084, 8.162], [1.509, 6.154, 8.175], [-4.594, 6.15, 8.174], [-1.529, 6.144, 8.188], [-3.072, 3.108, 9.215], [0.027, 3.075, 9.258], [3.038, 6.177, 9.246], [-3.053, 6.144, 9.288], [-0.011, 6.124, 9.312], [-0.02, 7.711, 10.305], [0.004, 1.547, 10.351], [-3.111, 7.715, 10.332], [0.02, 4.564, 10.42], [-3.046, 4.605, 10.365], [-1.56, 8.149, 11.257], [-1.569, 1.815, 11.341], [1.578, 4.432, 11.519], [-4.587, 4.431, 11.5], [-1.54, 4.257, 11.526], [1.474, 6.266, 12.956], [-1.795, 7.264, 13.319], [-3.957, 6.024, 13.865], [-1.348, 4.923, 14.159], [-0.314, 2.534, 14.697], [-3.555, 3.726, 15.01], [-1.971, 2.445, 16.735], [-5.559, 4.234, 16.73], [-2.709, 5.488, 16.912], [0.436, 4.037, 16.863], [-0.372, 6.351, 16.005], [-3.466, 7.804, 15.844], [-5.06, 0.789, 19.164], [-1.39, 0.331, 18.51], [-1.382, 4.015, 18.663], [-4.676, 5.654, 18.65], [-4.085, 2.698, 18.208], [-2.909, 1.802, 20.425], [-5.567, 3.008, 20.554], [-0.408, 5.991, 21.946], [-3.676, 7.365, 22.006], [-3.476, 3.91, 21.705], [-0.485, 2.181, 21.475], [-4.527, 1.969, 23.0], [-1.176, 0.385, 22.995], [-4.274, 6.762, 25.93], [-2.727, 4.321, 25.157], [-2.396, 1.86, 24.762], [-5.654, 3.482, 24.883], [-2.586, 5.495, 27.497], [-6.088, 7.226, 27.601], [-3.246, 8.568, 27.424], [-0.082, 6.869, 27.09]]}, "structure_relaxed_in_r2scan": {"lattice_angstrom": [[3.079, 6.157, 0.0], [-6.157, 3.079, 0.0], [-2.109, 0.159, 44.131]], "species": ["Se", "Se", "Se", "Se", "Se", "Se", "Nb", "Nb", "Se", "Se", "Se", "Se", "Si", "Si", "Si", "Si", "Si", "C", "C", "C", "C", "C", "Si", "Si", "Si", "Si", "Si", "C", "C", "C", "C", "C", "Si", "Si", "Si", "Si", "Si", "C", "C", "C", "C", "C", "Si", "Si", "Si", "Si", "Si", "C", "C", "C", "C", "C", "Si", "Si", "Si", "Si", "Si", "C", "C", "C", "C", "C", "Si", "Si", "Si", "Si", "Si", "C", "C", "C", "C", "C", "Si", "Si", "Si", "Si", "Si", "C", "C", "C", "C", "C", "Si", "Si", "Si", "Si", "Si", "C", "C", "C", "C", "C", "Si", "Si", "Si", "Si", "Si", "C", "C", "C", "C", "C", "Si", "Si", "Si", "Si", "Si", "C", "C", "C", "C", "C", "Si", "Si", "Si", "Si", "Si", "Se", "Se", "Nb", "Nb", "Se", "Se", "Nb", "Nb", "Nb", "Nb", "Se", "Se", "Se", "Se", "Se", "Se", "Se", "Nb", "Nb", "Se", "Se", "Se", "Se", "Nb", "Nb", "Se", "Se", "Se", "Se", "Nb", "Nb", "Nb", "Nb"], "cartesian_positions_angstrom": [[3.231, 5.202, -18.594], [0.147, 6.791, -18.584], [-1.727, 2.914, -16.069], [-4.863, 4.478, -15.936], [-2.013, 6.4, -15.178], [1.345, 5.165, -14.833], [0.195, 7.481, -14.479], [-2.246, 8.81, -14.153], [-3.189, 3.233, -12.9], [-0.005, 1.543, -11.954], [-0.244, 4.926, -11.908], [-2.872, 7.3, -11.888], [1.503, 4.632, -10.382], [-4.34, 4.609, -10.337], [-1.811, 1.528, -10.33], [-1.187, 7.66, -10.288], [-1.873, 4.667, -10.265], [1.526, 3.101, -9.298], [-1.563, 3.08, -9.275], [1.549, 6.136, -9.28], [-4.592, 3.071, -9.276], [-1.54, 6.168, -9.189], [-0.013, 3.074, -8.205], [-6.143, 3.082, -8.203], [-3.088, 6.206, -8.15], [0.004, 6.12, -8.142], [-3.08, 3.075, -8.138], [0.003, 1.54, -7.109], [-3.087, 4.634, -7.086], [0.005, 4.593, -7.076], [-3.087, 7.725, -7.073], [0.008, 7.683, -7.074], [-4.624, 4.622, -5.994], [-1.53, 1.538, -5.992], [-1.541, 4.619, -5.989], [-1.541, 7.698, -5.985], [1.538, 4.618, -5.98], [-4.618, 3.082, -4.906], [1.54, 3.077, -4.903], [1.539, 6.16, -4.903], [-1.539, 3.079, -4.907], [-1.539, 6.158, -4.905], [0.0, 6.157, -3.81], [-3.079, 3.079, -3.81], [-3.079, 6.157, -3.81], [0.0, 0.0, -3.81], [0.0, 3.079, -3.81], [-3.079, 1.539, -2.721], [-3.079, 4.618, -2.721], [-3.079, 7.696, -2.721], [0.0, 1.539, -2.721], [0.0, 4.618, -2.721], [1.539, 4.618, -1.633], [-1.539, 1.539, -1.633], [-1.539, 4.618, -1.633], [-1.539, 7.696, -1.633], [-4.618, 4.618, -1.633], [1.539, 6.157, -0.544], [-1.539, 3.079, -0.544], [-1.539, 6.157, -0.544], [-4.618, 3.079, -0.544], [1.539, 3.079, -0.544], [-3.079, 6.157, 0.544], [0.0, 0.0, 0.544], [0.0, 3.079, 0.544], [0.0, 6.157, 0.544], [-3.079, 3.079, 0.544], [-3.079, 7.696, 1.633], [0.0, 1.539, 1.633], [0.0, 4.618, 1.633], [-3.079, 1.539, 1.633], [-3.079, 4.618, 1.633], [-1.539, 4.618, 2.721], [-1.539, 7.696, 2.721], [-4.618, 4.618, 2.721], [1.539, 4.618, 2.721], [-1.539, 1.539, 2.721], [-1.539, 6.157, 3.81], [-4.618, 3.079, 3.81], [1.539, 3.079, 3.81], [1.539, 6.157, 3.81], [-1.539, 3.079, 3.81], [-0.002, 3.078, 4.903], [0.001, 6.16, 4.904], [-3.079, 3.082, 4.904], [-3.078, 6.156, 4.904], [0.001, -0.003, 4.906], [-3.079, 4.62, 5.99], [-0.001, 7.702, 5.987], [-0.002, 1.538, 5.985], [0.002, 4.618, 5.983], [-3.077, 7.692, 5.993], [-4.622, 4.625, 7.081], [-1.544, 1.54, 7.081], [-1.532, 4.623, 7.079], [1.538, 4.619, 7.086], [-1.537, 7.688, 7.09], [-1.519, 3.085, 8.154], [-4.636, 3.085, 8.153], [1.51, 6.158, 8.168], [-4.597, 6.159, 8.173], [-1.533, 6.146, 8.186], [-3.074, 3.111, 9.207], [0.027, 3.08, 9.267], [3.035, 6.184, 9.241], [-3.056, 6.147, 9.291], [-0.01, 6.129, 9.31], [-0.017, 7.72, 10.295], [-0.012, 1.547, 10.346], [-3.104, 7.725, 10.314], [0.024, 4.577, 10.42], [-3.044, 4.606, 10.35], [-1.558, 8.15, 11.244], [-1.576, 1.821, 11.348], [1.597, 4.453, 11.512], [-4.598, 4.402, 11.462], [-1.547, 4.284, 11.525], [1.46, 6.287, 12.977], [-1.773, 7.322, 13.334], [-3.85, 5.922, 13.652], [-1.312, 4.95, 14.149], [-0.191, 2.602, 14.728], [-3.51, 3.778, 15.148], [-1.937, 2.444, 16.782], [-5.587, 4.247, 16.825], [-2.632, 5.583, 16.912], [0.47, 4.053, 16.888], [-0.316, 6.374, 16.016], [-3.442, 7.841, 15.851], [-5.092, 0.9, 19.272], [-1.382, 0.412, 18.564], [-1.334, 4.117, 18.655], [-4.621, 5.709, 18.66], [-4.01, 2.726, 18.31], [-2.962, 1.845, 20.604], [-5.817, 3.06, 20.795], [-0.481, 5.946, 22.06], [-3.704, 7.297, 22.198], [-3.601, 3.967, 21.764], [-0.548, 2.275, 21.634], [-4.516, 1.974, 23.06], [-1.237, 0.336, 23.066], [-4.592, 5.637, 25.466], [-1.542, 4.075, 25.133], [-2.467, 1.964, 24.804], [-5.516, 3.573, 24.914], [-2.52, 5.203, 27.205], [-6.208, 6.987, 27.175], [-3.111, 8.496, 27.306], [-0.019, 6.894, 27.228]]}}], "notes_on_the_results": {"notes": ["at electron barriers under 0.02 eV the Fermi level is inside r²SCAN's own conduction band, whose electrons may hold the barrier up", "the search could add or remove atoms at the chemical potentials given, as if from a reservoir, and the interface energy includes what that gained; had the two crystals been their only source, with pure elements left over, the same cells would give 4.20 J/m², or less if those elements reacted in turn"]}, "run_times": ["structure search with the learned potential PET-MAD (150 atoms): 650 s on 16 vCPUs (AMD EPYC).", "r²SCAN relaxation in our DFT code (150 atoms): 444 s on 16 vCPUs (Intel Xeon).", "r²SCAN single point in our DFT code (150 atoms): 442 s on 16 vCPUs (Intel Xeon)."]}